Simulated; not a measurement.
{"formula": "Ni3S4", "space_group": "Fd-3m", "property": "relaxed structure and ground state", "method": {"name": "r²SCAN0", "program": "dft", "in_general": "The crystal is relaxed with density functional theory in a plane-wave PAW code, using r²SCAN0, a hybrid of r²SCAN with a quarter of exact exchange, with spin. DFT starts from a learned potential's guess (PET-MAD or PET-OMat) where that lies near the starting structure, and from the starting structure too where the guess goes far. A few collinear magnetic orders are tried wherever a moment survives, and the relaxation keeps the starting symmetry unless such an order lowers it. All this is at 0 K, for perfectly ordered crystals, without zero-point energy, spin–orbit coupling, a Hubbard U or long-range dispersion forces. Here r²SCAN relaxes each crystal first and searches its magnetic orders. r²SCAN0 then relaxes it again on a coarser k-mesh, and its energy is corrected to the usual mesh by the change that r²SCAN shows between the two. In HSE06, where we tested it, that leaves an error of about 2 meV per atom in an insulator, and up to 20 in a metal. Where both functionals give a crystal no moments and a gap of over 0.15 eV, and r²SCAN shows that the coarser mesh displaces its structure, that is corrected in the same way.", "caveats": ["Elemental Ni's magnetic order and energy are in doubt, since its d orbitals have several states. In our tests in HSE06, a ferromagnet of lower symmetry lay 0.05 eV per atom below the cubic one that was compared."]}, "notes": ["r²SCAN0 began from r²SCAN's result, and ran on a coarser k-mesh. Its energy is corrected to the usual mesh by the change that r²SCAN shows between the two, which in a metal leaves it uncertain by 5 to 20 meV per atom.", "Elemental Ni's magnetic order and energy are in doubt, since its d orbitals have several states. In our tests in HSE06, a ferromagnet of lower symmetry lay 0.05 eV per atom below the cubic one that was compared."], "caution": "Some of these results are doubtful; see the notes after them.", "structure": {"origin_choice": 2, "cell": {"a": 9.689}, "sites": [["Ni", "8a", 0.125, 0.125, 0.125], ["Ni", "16d", 0.5, 0.5, 0.5], ["S", "32e", 0.2568, 0.2568, 0.2568]], "relaxed_in": "r²SCAN0", "starting_structure": "a measured one from the Crystallography Open Database", "before_relaxation": {"space_group": "Fd-3m", "origin_choice": 2, "cell": {"a": 9.457}, "sites": [["Ni", "8a", 0.125, 0.125, 0.125], ["Ni", "16d", 0.5, 0.5, 0.5], ["S", "32e", 0.26, 0.26, 0.26]]}}, "values": {"volume_Å3_per_atom": 16.24, "density_g_per_cm3": 4.44, "formation_energy_eV_per_atom": -0.611, "band_gap_eV": 0.0, "magnetic_order": "ferrimagnetic", "net_spin_moment_μB_per_formula_unit": 0.0, "largest_atomic_spin_moment_μB": 1.62}, "measured": ["Measured at an unlisted temperature: a = 9.457 Å (Arkiv for Mineralogi och Geologi 24, 1, 1947; COD 9009863). Cells that old were often given in kX units, and so may be 0.2% too short. The relaxed volume is 7.5% larger. In the measured cell, the relaxed fractional coordinates put every atom within 0.06 Å of its measured place."], "notes_on_the_results": {"notes": ["Relaxed Ni₃S₄: space group Fd-3m, 14 atoms in the primitive cell, 16.24 Å³ per atom, 4.44 g/cm³", "Neighbours: Ni1 has 4 S at 2.21 Å [NiS₄ tetrahedron]. Ni2 has 6 S at 2.36 Å [NiS₆ octahedron, angles 87 to 93°]. S has 4 Ni (1 at 2.21 and 3 at 2.36 Å). The shortest Ni–Ni distance is 3.43 Å.", "Formation energy: −0.611 eV per atom, from fcc Ni (space group Fm-3m, antiferromagnetic in the lowest state that our search found in r²SCAN0, unlike the real metal) and orthorhombic S₈ (space group Fddd).", "Magnetism: ferrimagnetic, with no net moment. Spins are parallel out to 3.43 Å, and opposed in all of the Ni1–Ni2 pairs at 4.02 Å and in none of the Ni1–Ni1 pairs at 4.20 Å. The moments within atomic spheres, whose radii are about 0.4 of each atom's shortest bond and so grow with it, are Ni1 1.62, Ni2 −1.39, S 0.19 μB. This order is the lowest that a search in r²SCAN found from 11 collinear starts.", "r²SCAN had relaxed the crystal to 14.93 Å³ per atom.", "Band gap (r²SCAN0): none, so it is a metal. The run keeps the crystal's symmetry, so it would miss a gap that needs orbitals or charges to order."]}, "run_times": {"this_calculation": ["r²SCAN single point, 8 runs: from 6 s (14 atoms, 4×4×4 k-mesh, spin-polarised) to 85 s (28 atoms, 108 k-points, spin-polarised, light settings) on 4 vCPUs, summing to 2.9 min.", "r²SCAN single point (28 atoms, 108 k-points, spin-polarised, light settings): 4 s on one H100 GPU.", "r²SCAN relaxation (14 atoms, 6×6×6 k-mesh, spin-polarised, 5 steps): 27 s on 4 vCPUs (Intel Xeon 6975P-C).", "r²SCAN single point, 5 runs (14 atoms, 6×6×6 k-mesh, spin-polarised, light settings): 28 s to 6.9 min each on 4 vCPUs, summing to 14 min.", "r²SCAN single point (14 atoms, 6×6×6 k-mesh, spin-polarised, light settings): 18 s on 16 vCPUs (AMD EPYC).", "r²SCAN+U single point (14 atoms, 4×4×4 k-mesh, spin-polarised): 65 s on 4 vCPUs (AMD EPYC 9R45).", "r²SCAN+U single point (28 atoms, 108 k-points, spin-polarised, light settings): 2.2 min on one H100 GPU.", "r²SCAN+U search for the lowest filling of the orbitals, 2 runs (14 atoms, 16 k-points, spin-polarised, light settings): 32 s to 4.5 min each on 4 vCPUs (Intel Xeon Platinum 8375C).", "r²SCAN+U single point, 24 runs (14 atoms): from 5 s (6×6×6 k-mesh, light settings) to 2.9 min (6×6×6 k-mesh, spin-polarised, light settings) on 4 vCPUs, summing to 23 min.", "r²SCAN+U single point (28 atoms, 108 k-points, spin-polarised, light settings): 39 s on 16 vCPUs (AMD EPYC).", "r²SCAN+U single point, with its SCF unconverged (28 atoms, 108 k-points, spin-polarised, light settings): 39 min on 4 vCPUs (Intel Xeon 6975P-C).", "r²SCAN0 single point, 4 runs (14 atoms, 4×4×4 k-mesh, spin-polarised): 98 s to 3.6 min each on 16 vCPUs (AMD EPYC), summing to 9.8 min.", "PBEsol+U single point, 7 runs (14 atoms, 16 k-points, spin-polarised): 4 to 24 s each on 4 vCPUs, summing to 1.8 min.", "PBEsol+U search for the lowest filling of the orbitals (14 atoms, 16 k-points, spin-polarised, light settings): 5 s on 4 vCPUs (Intel Xeon 6975P-C).", "PBEsol+U single point (14 atoms, 16 k-points, spin-polarised): 2.5 min on 4 vCPUs (AMD EPYC 7571).", "r²SCAN0 relaxation (14 atoms, 4×4×4 k-mesh, spin-polarised, 5 steps): 8.5 min on 16 vCPUs (AMD EPYC).", "Together these used 11 vCPU-hours and 2.3 min of an H100."]}}